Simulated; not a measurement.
{"formula": "NbB2", "space_group": "P6/mmm", "property": "relaxed structure and ground state", "method": {"name": "revPBE", "program": "dft", "in_general": "The crystal is relaxed with density functional theory in a plane-wave PAW code, using revPBE, a GGA functional, with spin. DFT starts from a learned potential's guess (PET-MAD or PET-OMat) where that lies near the starting structure, and from the starting structure too where the guess goes far. A few collinear magnetic orders are tried wherever a moment survives, and the relaxation keeps the starting symmetry unless such an order lowers it. All this is at 0 K, for perfectly ordered crystals, without zero-point energy, spin–orbit coupling, a Hubbard U or long-range dispersion forces."}, "values": {"volume_Å3_per_atom": 9.38, "density_g_per_cm3": 6.76, "formation_energy_eV_per_atom": -0.72, "band_gap_eV": 0.0, "magnetic_order": "none"}, "structure": {"cell": {"a": 3.121, "c": 3.337}, "sites": [["Nb", "1a", 0, 0, 0], ["B", "2d", "1/3", "2/3", 0.5]], "relaxed_in": "revPBE", "starting_structure": "a calculated one from the Materials Project", "before_relaxation": {"space_group": "P6/mmm", "cell": {"a": 3.111, "c": 3.345}, "sites": [["Nb", "1a", 0, 0, 0], ["B", "2d", "1/3", "2/3", 0.5]]}}, "notes_on_the_results": {"notes": ["Relaxed NbB₂: space group P6/mmm, 3 atoms in the primitive cell, 9.38 Å³ per atom, 6.76 g/cm³", "Neighbours: Nb has 12 B at 2.46 Å and 8 Nb (6 at 3.12 and 2 at 3.34 Å). B has 3 B at 1.80 Å and 6 Nb at 2.46 Å.", "Formation energy: −0.720 eV per atom, from bcc Nb (space group Im-3m) and α-rhombohedral B (space group R-3m).", "Magnetism: no moments. No lower state came from starting with parallel spins.", "Band gap (revPBE): none, so it is a metal. The density of states at the Fermi level, averaged over about 0.1 eV, is 0.35 per eV per atom."]}, "run_times": {"this_calculation": ["revPBE single point, 4 runs (3 atoms): from 2 s (448 k-points, spin-polarised) to 2 s (11×11×11 k-mesh, spin-polarised, light settings) on 4 vCPUs (AMD EPYC), summing to 8 s.", "revPBE relaxation, 2 runs (3 atoms, 6 steps): 3 s (1,584 k-points) and 7 s (8,820 k-points) on 4 vCPUs (AMD EPYC).", "revPBE single point with band energies (3 atoms, 2,028 k-points, bands at 540 k-points): 3 s on 4 vCPUs (AMD EPYC).", "Together these used 84 vCPU-seconds."]}}